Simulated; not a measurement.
{"formula": "S4I2O15", "space_group": "P1", "property": "piezoelectric response", "method": {"name": "r²SCAN+rVV10, from the Berry phases and stresses of strained cells, the Born charges and the vibrations at Γ, at 0 K, with the response to a field in r²SCAN", "program": "dft", "known_error": "In our tests of r²SCAN on three crystals like wurtzite, d₃₃ was 2 to 20% from the measured one, and a soft crystal's coefficients, or those whose electrons' and atoms' parts largely cancel, can be much further off."}, "notes": ["The coefficients are the independent ones of one domain, in Voigt's notation, with x along a and y in the plane of a and b. e is for a held strain, and d for a free crystal. Both change sign in the inverted crystal.", "The values leave out spin–orbit coupling.", "The remaining notes are on the crystal's structure and ground state.", "The gap in r²SCAN+rVV10 is typically 20 to 30% too narrow, by our tests."], "caution": "Some of these results are doubtful; see the notes after them.", "values": {"largest_longitudinal_e_C_per_m2": 0.3, "largest_longitudinal_d_pC_per_N": 7.3, "largest_shear_d_pC_per_N": 11.0, "size_of_hydrostatic_d_pC_per_N": 2.3, "largest_longitudinal_g_mV_m_per_N": 104, "largest_thickness_coupling_k2_percent": 1.8, "largest_shear_thickness_coupling_k2_percent": 1.7, "largest_clamped_film_e31f_C_per_m2": 0.28, "largest_harvesting_figure_GPa": 0.72, "e_C_per_m2": {"e11": -0.07, "e12": -0.14, "e13": -0.03, "e14": -0.07, "e15": 0.03, "e16": 0.1, "e21": 0.05, "e22": 0.02, "e23": -0.03, "e24": 0.04, "e25": -0.07, "e26": -0.07, "e31": 0.0, "e32": 0.18, "e33": 0.0, "e34": -0.03, "e35": 0.0, "e36": -0.11}, "d_pC_per_N": {"d11": -1.5, "d12": -0.6, "d13": -0.1, "d14": -4.4, "d15": 2.0, "d16": 5.8, "d21": 2.9, "d22": -1.1, "d23": -2.1, "d24": 2.0, "d25": -6.5, "d26": -4.9, "d31": -1.6, "d32": 2.8, "d33": -1.0, "d34": -5.0, "d35": 1.4, "d36": -7.8}}, "structure": {"cell": {"a": 5.309, "b": 6.693, "c": 8.983, "alpha": 96.04, "beta": 94.38, "gamma": 109.51}, "sites": [["S", "1a", 0, 0, 0], ["S", "1a", 0.162, 0.5359, 0.6264], ["S", "1a", 0.5729, 0.0429, 0.402], ["S", "1a", 0.815, 0.558, 0.046], ["I", "1a", 0.2999, 0.0287, 0.7165], ["I", "1a", 0.4944, 0.5532, 0.3293], ["O", "1a", 0.0551, 0.0684, 0.1579], ["O", "1a", 0.0734, 0.5507, 0.0235], ["O", "1a", 0.1487, 0.5391, 0.4578], ["O", "1a", 0.2467, 0.9646, 0.9402], ["O", "1a", 0.2985, 0.3954, 0.6731], ["O", "1a", 0.3236, 0.0275, 0.4791], ["O", "1a", 0.3864, 0.7648, 0.696], ["O", "1a", 0.4686, 0.8293, 0.2814], ["O", "1a", 0.5711, 0.3879, -0.0082], ["O", "1a", 0.6168, 0.2099, 0.3071], ["O", "1a", 0.7731, 0.7573, 0.9732], ["O", "1a", 0.7922, 0.0402, 0.5029], ["O", "1a", 0.8282, 0.6293, 0.2189], ["O", "1a", 0.8826, 0.1057, 0.9005], ["O", "1a", 0.9072, 0.5212, 0.674]], "relaxed_in": "r²SCAN+rVV10", "starting_structure": "a calculated one from the Materials Project"}, "ground_state": {"method": "r²SCAN+rVV10", "program": "dft", "energy_above_hull_meV_per_atom": 0, "magnetic_order": "none"}, "notes_on_the_results": {"notes": ["Elastic constants, with the atoms free and no field: C₁₁ = 27.1, C₁₂ = 15.5, C₁₃ = 15.4, C₂₂ = 70.8, C₂₃ = 19.6, C₃₃ = 36.2, C₄₄ = 12.0, C₅₅ = 15.0 and C₆₆ = 13.3 GPa, among others.", "The longitudinal e is largest in size along (x, y, z) = (−0.65, 0.67, 0.36), at +0.30 C/m². Of that, +0.14 comes from the electrons with the atoms held, and +0.16 from the atoms' shifts, to which the vibration at 282 cm⁻¹ (76% O and 17% I, by kinetic energy) gives +0.23.", "A plate's most nearly longitudinal thickness vibration has a coupling k² of up to 1.8%, with the plate's normal along (x, y, z) = (−0.85, 0.47, 0.22). Along it, the static permittivity with the cell held is 9.6, and the stiffness against stretching is 44 GPa. A shear thickness vibration's k² is up to 1.7%, with the normal along (x, y, z) = (0.67, −0.70, 0.25). Its motion is along (x, y, z) = (−0.59, −0.30, 0.75), with an e of 0.11 C/m² in size and a stiffness at zero field of 10.8 GPa. The static permittivity along that normal is 7.3.", "In a film that its substrate holds in the plane, the transverse coefficient e₃₁,f, which is the charge on its faces for a stretch in the plane, is up to 0.28 C/m² in size, with the film's normal along (x, y, z) = (−0.57, −0.27, 0.78). With that normal, e₃₁,f is +0.28 C/m² for a stretch along (x, y, z) = (−0.41, 0.91, 0.01), against 0.00 for one across that. Of the +0.28, +0.12 comes from the electrons with the atoms held, and +0.16 from the atoms' shifts, to which the vibration at 196 cm⁻¹ (66% O, 23% I and 11% S, by kinetic energy) gives +0.29. The harvesting figure e₃₁,f²/ε is up to 0.72 GPa, with the normal along (x, y, z) = (0.24, 0.16, 0.96), where e₃₁,f is 0.22 C/m² in size and the film's relative permittivity is 7.6.", "In size, the largest longitudinal d is 7.3 pC/N, along (x, y, z) = (−0.72, 0.62, 0.31). The largest voltage coefficient g of a plate with electrodes on its faces, which is d over the free crystal's permittivity, both along its normal, is 104 mV m/N, along (x, y, z) = (0.56, 0.52, 0.65). The largest shear coefficient of any cut is 11.0 pC/N in size, with the field along (x, y, z) = (−0.18, 0.78, 0.60), and the shear in a plane that contains the field. The hydrostatic coefficient, which is the polarisation that an equal pressure on all sides gives, is 2.3 pC/N in size.", "Without the outer atoms of its molecular groups or complex anions, the crystal is within 0.2 Å of having an inversion centre. So the effect rests on the orientation that those have here."]}, "run_times": {"this_property": ["r²SCAN+rVV10 finite-difference Γ-point phonons with their ground state (21 atoms, 60 k-points): 15 min on 16 vCPUs (Intel Xeon).", "r²SCAN DFPT permittivity and Born charges with their ground state (21 atoms, 60 k-points, further k-points of its own for the field's response): 47 s on 16 vCPUs (Intel Xeon).", "r²SCAN+rVV10 single point with Berry-phase polarisation, 13 runs (21 atoms, 60 k-points): 12 to 27 s each on 16 vCPUs, summing to 4.1 min.", "Together these used 5.4 vCPU-hours."]}}